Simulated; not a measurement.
{"formula": "Ni3Zn2Al2", "space_group": "R-3m", "property": "Bader charges", "method": {"name": "r²SCAN, with Bader's analysis of the density", "program": "our DFT code", "known_error": "In our tests on over 100 crystals, our DFT code's and VASP's mean charges of an element differed by 0.01 e in the median, and by about 0.3 e at most, in perchlorates, where our DFT code's match a calculation with all the electrons."}, "notes": ["Sites are numbered by element in the order of the structure's list, and are given only where an element's atoms differ by 0.05 e or more.", "A Bader charge is not an oxidation state: in a salt it's usually smaller, and in an alloy it also counts how the atoms share the space.", "Our own script averages the atoms' charges, and gives any maximum of the density on a bond between two like atoms of a non-metal or metalloid to those atoms.", "Electrons between the atoms, as in an electride, count as an atom's unless the density has a maximum there."], "values": {"mean_charges_e": {"Ni": -1.33, "Zn": 0.16, "Al": 1.85}, "charges_of_unlike_sites_e": {"Ni1": -0.96, "Ni2": -1.52}, "mean_basin_volumes_Å3": {"Ni": 16.3, "Zn": 13.9, "Al": 6.4}}, "structure": {"cell": {"a": 4.007, "c": 19.272}, "sites": [["Ni", "3a", 0, 0, 0], ["Ni", "6c", 0, 0, 0.2588], ["Zn", "6c", 0, 0, 0.1312], ["Al", "6c", 0, 0, 0.3841]], "relaxed_in": "r²SCAN", "starting_structure": "a calculated one from the Alexandria database"}, "ground_state": {"method": "r²SCAN", "program": "our DFT code", "energy_above_hull_meV_per_atom": 58, "magnetic_order": "none"}, "run_times": {"this_property": ["Our DFT code, r²SCAN single point with Bader charges (7 atoms, 1,323 k-points): 28 s on 4 vCPUs (AMD EPYC)."]}}